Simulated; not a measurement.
{"material": "amorphous Al₀.₈Zn₀.₂O₁.₄ on 4H-SiC", "family": "amorphous insulators on GaN and silicon carbide", "design": {"channel": "4H-SiC", "host": "Al", "guest": "Zn", "share": 0.2, "nitrogen": 0}, "what": "one periodic stack of amorphous Al₀.₈Zn₀.₂O₁.₄ and 4H-SiC(0001), with two interfaces", "formula": "Al40Zn10C120H24O82Si120", "method": "Quenched from the melt with the learned potential PET-MAD, and partly relaxed in r²SCAN with the channel's inner planes held. The barriers use this stack's line-up, HSE06 edges for the channel, and dielectric-dependent PBE0 edges for the vibrating glass. The channel is two mirrored halves, whose backs are capped with hydrogen and face each other across a gap.", "check_against_measurements": {"summary": "Barriers for holes were compared with 18 photoemission values from three groups, mostly of simple oxides on GaN. A change of insulator within one group's values was 0.63 eV off, against 1.03 eV for predicting no change, but among the metal oxides alone it was hardly better than predicting no change. Barriers for electrons failed the same check (1.6 eV off, no better than no change), and oxynitrides, the interface's own dipole and the other properties are unchecked.", "properties": {"barrier for holes": {"bar": "missed, with an error in a change of 0.63 eV, where 0.5 was allowed and predicting no change gives 1.03", "least_change_taken_as_resolved": "0.65 eV"}}, "failed": {"barrier for electrons": "an error in a change of 1.63 eV, against a bar of 0.50 and 1.60 for predicting no change"}}, "known_limit": "Against 12 measured cases on GaN and SiC, ten of this method's conduction edges were within about 0.8 eV, as often high as low. MgO's was about 3 eV too low, and that of an oxide of Al and Ti 1.5 eV too high. So a change in the barrier for electrons between insulators was no better than predicting none.", "caveats": ["By our own rule, a cell is partly crystallised if its cations' strongest Bragg peak is over half a perfect crystal's. Glassy ones have 0.15 to 0.4 of it, and some lie between.", "The hybrid's gaps of these glasses can miss those of real films by about 2 eV either way. Silica's is 9.9 eV against a measured 8.9 (Afanas'ev and Stesmans, 2000), and MgO's barriers on GaN are 2.3 eV for holes and 0.1 for electrons, against a measured 1.2 and 2.8 (Supardan and colleagues, 2019)."], "against_photoemission": "This very pair wasn't compared. In the check's Al₂O₃ on 4H-SiC, the insulator's conduction edge over the channel's valence edge is 0.82 eV below one group's measured value, and the barrier for holes is 0.71 eV above one group's measured value. This design may miss by another amount.", "quench_ps": 14.7, "partly_crystallised": false, "strongest_bragg_peak_of_the_cations": 0.36, "barriers_ev": {"electrons": 0.248, "holes": 3.071}, "r2scan_gap_at_one_k_point_ev": 2.348, "largest_force_left_ev_angstrom": 0.106, "structure_from_learned_potential": {"lattice_angstrom": [[9.228, 5.328, 0.0], [-9.228, 5.328, 0.0], [0.0, 0.0, 44.291]], "sites_fractional": [["Si", 0.9999, 0.5053, 0.6198], ["Si", 0.1704, 0.8363, 0.6182], ["Si", 0.0001, 0.0023, 0.6188], ["Si", 0.1636, 0.3317, 0.6195], ["Si", 0.3326, 0.6676, 0.6195], ["Si", 0.3317, 0.1641, 0.6201], ["Si", 0.5026, 0.5014, 0.6176], ["Si", 0.667, 0.8366, 0.618], ["Si", 0.4998, 0.9988, 0.6182], ["Si", 0.6669, 0.3352, 0.6203], ["Si", 0.8362, 0.6725, 0.6195], ["Si", 0.8331, 0.1672, 0.6194], ["C", 0.1673, 0.6685, 0.6045], ["C", 0.3353, 0.0009, 0.6043], ["C", 0.1663, 0.1673, 0.6051], ["C", 0.3316, 0.4998, 0.6057], ["C", 0.4994, 0.8323, 0.6043], ["C", 0.4988, 0.3313, 0.6052], ["C", 0.6701, 0.6711, 0.6045], ["C", 0.8348, 0.0025, 0.6042], ["C", 0.6671, 0.1673, 0.6055], ["C", 0.833, 0.5038, 0.6056], ["C", 0.0031, 0.8372, 0.605], ["C", 0.9983, 0.3359, 0.6056], ["Si", 0.1667, 0.6669, 0.562], ["Si", 0.3337, 0.0003, 0.5619], ["Si", 0.1666, 0.1667, 0.5622], ["Si", 0.3325, 0.4998, 0.5624], ["Si", 0.4996, 0.8328, 0.5618], ["Si", 0.4996, 0.3323, 0.5624], ["Si", 0.6677, 0.6676, 0.5619], ["Si", 0.8338, 0.0006, 0.5618], ["Si", 0.6668, 0.1669, 0.5624], ["Si", 0.8331, 0.5007, 0.5625], ["Si", 0.0005, 0.834, 0.562], ["Si", 0.9994, 0.3338, 0.5625], ["C", 0.1667, 0.5, 0.5478], ["C", 0.3333, 0.8333, 0.5478], ["C", 0.1667, 1.0, 0.5478], ["C", 0.3333, 0.3333, 0.5478], ["C", 0.5, 0.6667, 0.5478], ["C", 0.5, 0.1667, 0.5478], ["C", 0.6667, 0.5, 0.5478], ["C", 0.8333, 0.8333, 0.5478], ["C", 0.6667, 1.0, 0.5478], ["C", 0.8333, 0.3333, 0.5478], ["C", 0.0, 0.6667, 0.5478], ["C", 0.0, 0.1667, 0.5478], ["Si", 0.1667, 0.5, 0.505], ["Si", 0.3333, 0.8333, 0.505], ["Si", 0.1667, 1.0, 0.505], ["Si", 0.3333, 0.3333, 0.505], ["Si", 0.5, 0.6667, 0.505], ["Si", 0.5, 0.1667, 0.505], ["Si", 0.6667, 0.5, 0.505], ["Si", 0.8333, 0.8333, 0.505], ["Si", 0.6667, 1.0, 0.505], ["Si", 0.8333, 0.3333, 0.505], ["Si", 0.0, 0.6667, 0.505], ["Si", 0.0, 0.1667, 0.505], ["C", 0.1667, 0.6667, 0.4908], ["C", 0.3333, 0.0, 0.4908], ["C", 0.1667, 0.1667, 0.4908], ["C", 0.3333, 0.5, 0.4908], ["C", 0.5, 0.8333, 0.4908], ["C", 0.5, 0.3333, 0.4908], ["C", 0.6667, 0.6667, 0.4908], ["C", 0.8333, 0.0, 0.4908], ["C", 0.6667, 0.1667, 0.4908], ["C", 0.8333, 0.5, 0.4908], ["C", 0.0, 0.8333, 0.4908], ["C", 0.0, 0.3333, 0.4908], ["Si", 0.1667, 0.6667, 0.4482], ["Si", 0.3333, 0.0, 0.4482], ["Si", 0.1667, 0.1667, 0.4482], ["Si", 0.3333, 0.5, 0.4482], ["Si", 0.5, 0.8333, 0.4482], ["Si", 0.5, 0.3333, 0.4482], ["Si", 0.6667, 0.6667, 0.4482], ["Si", 0.8333, 0.0, 0.4482], ["Si", 0.6667, 0.1667, 0.4482], ["Si", 0.8333, 0.5, 0.4482], ["Si", 0.0, 0.8333, 0.4482], ["Si", 0.0, 0.3333, 0.4482], ["C", 1.0, 0.5, 0.4341], ["C", 0.1667, 0.8333, 0.4341], ["C", 0.0, 0.0, 0.4341], ["C", 0.1667, 0.3333, 0.4341], ["C", 0.3333, 0.6667, 0.4341], ["C", 0.3333, 0.1667, 0.4341], ["C", 0.5, 0.5, 0.4341], ["C", 0.6667, 0.8333, 0.4341], ["C", 0.5, 1.0, 0.4341], ["C", 0.6667, 0.3333, 0.4341], ["C", 0.8333, 0.6667, 0.4341], ["C", 0.8333, 0.1667, 0.4341], ["Si", 1.0, 0.5, 0.3913], ["Si", 0.1667, 0.8333, 0.3913], ["Si", 0.0, 0.0, 0.3913], ["Si", 0.1667, 0.3333, 0.3913], ["Si", 0.3333, 0.6667, 0.3913], ["Si", 0.3333, 0.1667, 0.3913], ["Si", 0.5, 0.5, 0.3913], ["Si", 0.6667, 0.8333, 0.3913], ["Si", 0.5, 1.0, 0.3913], ["Si", 0.6667, 0.3333, 0.3913], ["Si", 0.8333, 0.6667, 0.3913], ["Si", 0.8333, 0.1667, 0.3913], ["C", 0.1667, 0.6667, 0.3771], ["C", 0.3333, 0.0, 0.3771], ["C", 0.1667, 0.1667, 0.3771], ["C", 0.3333, 0.5, 0.3771], ["C", 0.5, 0.8333, 0.3771], ["C", 0.5, 0.3333, 0.3771], ["C", 0.6667, 0.6667, 0.3771], ["C", 0.8333, 0.0, 0.3771], ["C", 0.6667, 0.1667, 0.3771], ["C", 0.8333, 0.5, 0.3771], ["C", 0.0, 0.8333, 0.3771], ["C", 0.0, 0.3333, 0.3771], ["H", 0.1667, 0.6667, 0.3529], ["H", 0.3333, 0.0, 0.3529], ["H", 0.1667, 0.1667, 0.3529], ["H", 0.3333, 0.5, 0.3529], ["H", 0.5, 0.8333, 0.3529], ["H", 0.5, 0.3333, 0.3529], ["H", 0.6667, 0.6667, 0.3529], ["H", 0.8333, 0.0, 0.3529], ["H", 0.6667, 0.1667, 0.3529], ["H", 0.8333, 0.5, 0.3529], ["H", 0.0, 0.8333, 0.3529], ["H", 0.0, 0.3333, 0.3529], ["Si", 0.0059, 0.5067, 0.9992], ["Si", 0.169, 0.8374, 0.0014], ["Si", 0.0056, 0.007, 0.9998], ["Si", 0.1674, 0.337, 0.0001], ["Si", 0.3347, 0.6738, 0.0003], ["Si", 0.3365, 0.1707, 0.9997], ["Si", 0.506, 0.5075, 0.999], ["Si", 0.6669, 0.8367, 0.9995], ["Si", 0.5024, 0.003, 0.0003], ["Si", 0.6668, 0.3364, 0.9995], ["Si", 0.8363, 0.6698, 0.0001], ["Si", 0.8349, 0.1675, 0.9997], ["C", 0.1689, 0.6707, 0.015], ["C", 0.3365, 0.0038, 0.0143], ["C", 0.171, 0.1724, 0.0143], ["C", 0.3363, 0.5054, 0.0127], ["C", 0.5015, 0.8369, 0.0145], ["C", 0.5015, 0.3384, 0.0137], ["C", 0.6702, 0.6718, 0.014], ["C", 0.8354, 0.0016, 0.0138], ["C", 0.6685, 0.1696, 0.0134], ["C", 0.836, 0.5019, 0.0134], ["C", 0.0022, 0.8377, 0.0139], ["C", 0.0003, 0.3367, 0.0137], ["Si", 0.167, 0.6671, 0.0572], ["Si", 0.334, 0.0006, 0.057], ["Si", 0.1676, 0.1678, 0.0568], ["Si", 0.334, 0.5008, 0.0564], ["Si", 0.5001, 0.8339, 0.057], ["Si", 0.5001, 0.3344, 0.0566], ["Si", 0.6673, 0.6676, 0.0567], ["Si", 0.8336, 0.9999, 0.0567], ["Si", 0.667, 0.1673, 0.0566], ["Si", 0.8338, 0.4999, 0.0565], ["Si", 0.0001, 0.8341, 0.0568], ["Si", 0.9996, 0.3338, 0.0566], ["C", 0.1667, 0.5, 0.0709], ["C", 0.3333, 0.8333, 0.0709], ["C", 0.1667, 1.0, 0.0709], ["C", 0.3333, 0.3333, 0.0709], ["C", 0.5, 0.6667, 0.0709], ["C", 0.5, 0.1667, 0.0709], ["C", 0.6667, 0.5, 0.0709], ["C", 0.8333, 0.8333, 0.0709], ["C", 0.6667, 1.0, 0.0709], ["C", 0.8333, 0.3333, 0.0709], ["C", 0.0, 0.6667, 0.0709], ["C", 0.0, 0.1667, 0.0709], ["Si", 0.1667, 0.5, 0.1137], ["Si", 0.3333, 0.8333, 0.1137], ["Si", 0.1667, 1.0, 0.1137], ["Si", 0.3333, 0.3333, 0.1137], ["Si", 0.5, 0.6667, 0.1137], ["Si", 0.5, 0.1667, 0.1137], ["Si", 0.6667, 0.5, 0.1137], ["Si", 0.8333, 0.8333, 0.1137], ["Si", 0.6667, 1.0, 0.1137], ["Si", 0.8333, 0.3333, 0.1137], ["Si", 0.0, 0.6667, 0.1137], ["Si", 0.0, 0.1667, 0.1137], ["C", 0.1667, 0.6667, 0.1279], ["C", 0.3333, 0.0, 0.1279], ["C", 0.1667, 0.1667, 0.1279], ["C", 0.3333, 0.5, 0.1279], ["C", 0.5, 0.8333, 0.1279], ["C", 0.5, 0.3333, 0.1279], ["C", 0.6667, 0.6667, 0.1279], ["C", 0.8333, 0.0, 0.1279], ["C", 0.6667, 0.1667, 0.1279], ["C", 0.8333, 0.5, 0.1279], ["C", 0.0, 0.8333, 0.1279], ["C", 0.0, 0.3333, 0.1279], ["Si", 0.1667, 0.6667, 0.1706], ["Si", 0.3333, 0.0, 0.1706], ["Si", 0.1667, 0.1667, 0.1706], ["Si", 0.3333, 0.5, 0.1706], ["Si", 0.5, 0.8333, 0.1706], ["Si", 0.5, 0.3333, 0.1706], ["Si", 0.6667, 0.6667, 0.1706], ["Si", 0.8333, 0.0, 0.1706], ["Si", 0.6667, 0.1667, 0.1706], ["Si", 0.8333, 0.5, 0.1706], ["Si", 0.0, 0.8333, 0.1706], ["Si", 0.0, 0.3333, 0.1706], ["C", 1.0, 0.5, 0.1846], ["C", 0.1667, 0.8333, 0.1846], ["C", 0.0, 0.0, 0.1846], ["C", 0.1667, 0.3333, 0.1846], ["C", 0.3333, 0.6667, 0.1846], ["C", 0.3333, 0.1667, 0.1846], ["C", 0.5, 0.5, 0.1846], ["C", 0.6667, 0.8333, 0.1846], ["C", 0.5, 1.0, 0.1846], ["C", 0.6667, 0.3333, 0.1846], ["C", 0.8333, 0.6667, 0.1846], ["C", 0.8333, 0.1667, 0.1846], ["Si", 1.0, 0.5, 0.2274], ["Si", 0.1667, 0.8333, 0.2274], ["Si", 0.0, 0.0, 0.2274], ["Si", 0.1667, 0.3333, 0.2274], ["Si", 0.3333, 0.6667, 0.2274], ["Si", 0.3333, 0.1667, 0.2274], ["Si", 0.5, 0.5, 0.2274], ["Si", 0.6667, 0.8333, 0.2274], ["Si", 0.5, 1.0, 0.2274], ["Si", 0.6667, 0.3333, 0.2274], ["Si", 0.8333, 0.6667, 0.2274], ["Si", 0.8333, 0.1667, 0.2274], ["C", 0.1667, 0.6667, 0.2416], ["C", 0.3333, 0.0, 0.2416], ["C", 0.1667, 0.1667, 0.2416], ["C", 0.3333, 0.5, 0.2416], ["C", 0.5, 0.8333, 0.2416], ["C", 0.5, 0.3333, 0.2416], ["C", 0.6667, 0.6667, 0.2416], ["C", 0.8333, 0.0, 0.2416], ["C", 0.6667, 0.1667, 0.2416], ["C", 0.8333, 0.5, 0.2416], ["C", 0.0, 0.8333, 0.2416], ["C", 0.0, 0.3333, 0.2416], ["H", 0.1667, 0.6667, 0.2658], ["H", 0.3333, 0.0, 0.2658], ["H", 0.1667, 0.1667, 0.2658], ["H", 0.3333, 0.5, 0.2658], ["H", 0.5, 0.8333, 0.2658], ["H", 0.5, 0.3333, 0.2658], ["H", 0.6667, 0.6667, 0.2658], ["H", 0.8333, 0.0, 0.2658], ["H", 0.6667, 0.1667, 0.2658], ["H", 0.8333, 0.5, 0.2658], ["H", 0.0, 0.8333, 0.2658], ["H", 0.0, 0.3333, 0.2658], ["O", 0.8317, 0.9964, 0.7017], ["O", 0.2036, 0.9738, 0.8629], ["O", 0.5312, 0.3678, 0.7072], ["O", 0.3321, 0.6841, 0.9624], ["Al", 0.8476, 0.3549, 0.914], ["O", 0.674, 0.3362, 0.6564], ["O", 0.1582, 0.1679, 0.9169], ["O", 0.6661, 0.6634, 0.8129], ["O", 0.1746, 0.1475, 0.7033], ["O", 0.0417, 0.0898, 0.8455], ["O", 0.5246, 0.3481, 0.9168], ["Al", 0.662, 0.6712, 0.853], ["Al", 0.9712, 0.3779, 0.8437], ["O", 0.3387, 0.5275, 0.9198], ["Al", 0.3415, 0.3112, 0.7156], ["O", 0.2932, 0.3998, 0.8101], ["Al", 0.6716, 0.5079, 0.9364], ["Al", 0.9923, 0.6498, 0.682], ["O", 0.4932, 0.9816, 0.8125], ["Al", 0.5111, 0.6707, 0.9365], ["O", 0.9525, 0.1375, 0.7565], ["Al", 0.1847, 0.8145, 0.7312], ["Zn", 0.6826, 0.0501, 0.7972], ["O", 0.3723, 0.343, 0.8587], ["Al", 0.0082, 0.173, 0.9365], ["O", 0.8432, 0.3406, 0.7613], ["O", 0.843, 0.5192, 0.9207], ["O", 0.319, 0.9624, 0.7058], ["O", 0.6734, 0.6767, 0.9162], ["O", 0.5066, 0.8398, 0.9172], ["O", 0.7795, 0.9513, 0.8109], ["O", 0.5185, 0.5113, 0.6531], ["O", 0.0119, 0.8502, 0.9194], ["O", 0.8567, 0.3859, 0.8736], ["O", 0.0286, 0.0299, 0.9633], ["O", 0.1723, 0.7123, 0.9162], ["O", 0.2255, 0.8486, 0.8118], ["Al", 0.0986, 0.8474, 0.7878], ["Al", 0.5038, 0.8344, 0.8758], ["Zn", 0.3408, 0.3458, 0.906], ["O", 0.2996, 0.1326, 0.8137], ["Al", 0.5051, 0.009, 0.7327], ["O", 0.8561, 0.7006, 0.6571], ["O", 0.8196, 0.8315, 0.7565], ["Al", 0.3598, 0.8233, 0.7941], ["O", 0.0043, 0.7197, 0.8652], ["O", 0.3277, 0.6522, 0.807], ["O", 0.1227, 0.4567, 0.764], ["O", 0.1408, 0.3164, 0.6564], ["Al", 0.9984, 0.1719, 0.6801], ["Al", 0.8428, 0.8449, 0.9098], ["O", 0.152, 0.3392, 0.9633], ["O", 0.6453, 0.1527, 0.7052], ["O", 0.8413, 0.6606, 0.9633], ["O", 0.8318, 0.1484, 0.9628], ["Zn", 0.664, 0.2928, 0.7759], ["Al", 0.5019, 0.1864, 0.9355], ["Al", 0.1937, 0.0015, 0.6823], ["Al", 0.6825, 0.0088, 0.9373], ["Al", 0.8671, 0.5452, 0.8559], ["Al", 0.3596, 0.0054, 0.838], ["Al", 0.3375, 0.8284, 0.6789], ["O", 0.4986, 0.9805, 0.6555], ["O", 0.9892, 0.9994, 0.6576], ["O", 0.1697, 0.8362, 0.9639], ["Al", 0.021, 0.8993, 0.8506], ["O", 0.3387, 0.1585, 0.9627], ["O", 0.1849, 0.9868, 0.7608], ["O", 0.5142, 0.1748, 0.8541], ["O", 0.4919, 0.1396, 0.758], ["O", 0.6465, 0.8369, 0.9624], ["Al", 0.2252, 0.2287, 0.8337], ["O", 0.9667, 0.8427, 0.8115], ["O", 0.1705, 0.6814, 0.7025], ["O", 0.3117, 0.1383, 0.6562], ["O", 0.3559, 0.854, 0.8655], ["O", 0.8301, 0.1502, 0.6572], ["Al", 0.5299, 0.3404, 0.844], ["Al", 0.6602, 0.0185, 0.6792], ["Al", 0.349, 0.151, 0.7748], ["O", 0.8308, 0.8381, 0.8665], ["O", 0.1791, 0.8417, 0.6562], ["O", 0.0336, 0.7072, 0.7602], ["Al", 0.8466, 0.0357, 0.8459], ["O", 0.0336, 0.5324, 0.9621], ["Al", 0.8005, 0.98, 0.7418], ["O", 0.6847, 0.5139, 0.8577], ["O", 0.4914, 0.6688, 0.8597], ["O", 0.0241, 0.3126, 0.7068], ["O", 0.8417, 0.0084, 0.9188], ["Al", 0.1865, 0.8177, 0.8826], ["O", 0.5038, 0.9992, 0.9622], ["O", 0.6795, 0.8551, 0.6553], ["O", 0.3709, 0.4876, 0.7047], ["O", 0.034, 0.8266, 0.7043], ["O", 0.6498, 0.3337, 0.9626], ["O", 0.6759, 0.175, 0.9172], ["Zn", 0.1772, 0.495, 0.6842], ["Zn", 0.8506, 0.6916, 0.7294], ["Al", 0.2887, 0.5105, 0.7798], ["O", 0.6485, 0.9883, 0.7544], ["Al", 0.681, 0.3371, 0.6954], ["O", 0.85, 0.1988, 0.8342], ["Al", 0.8025, 0.8174, 0.7957], ["O", 0.9321, 0.4984, 0.8225], ["O", 0.5037, 0.8674, 0.7039], ["Al", 0.0018, 0.6806, 0.9388], ["Zn", 0.674, 0.1596, 0.868], ["O", 0.8357, 0.5202, 0.7059], ["O", 0.006, 0.3405, 0.9201], ["Zn", 0.4891, 0.7029, 0.7254], ["O", 0.3264, 0.6758, 0.6567], ["Al", 0.5481, 0.5299, 0.6902], ["Al", 0.8153, 0.8382, 0.6768], ["Zn", 0.9883, 0.5257, 0.7802], ["Al", 0.1749, 0.027, 0.9364], ["O", 0.3353, 0.0068, 0.9208], ["Al", 0.3215, 0.5402, 0.8392], ["O", 0.6769, 0.9782, 0.8669], ["O", 0.3143, 0.2755, 0.7549], ["Zn", 0.5353, 0.504, 0.7863], ["O", 0.3432, 0.8392, 0.7546], ["O", 0.4572, 0.5909, 0.7612], ["O", 0.0065, 0.5243, 0.6566], ["O", 0.1488, 0.4445, 0.8536], ["Al", 0.1703, 0.4906, 0.9386], ["O", 0.5649, 0.3576, 0.8028], ["Al", 0.9778, 0.3095, 0.7447], ["O", 0.6874, 0.698, 0.7039], ["Al", 0.3362, 0.8483, 0.9389], ["Zn", 0.105, 0.1043, 0.7456], ["O", 0.5301, 0.5324, 0.9621]]}, "structure_after_r2scan": {"lattice_angstrom": [[9.228, 5.328, 0.0], [-9.228, 5.328, 0.0], [0.0, 0.0, 44.291]], "sites_fractional": [["Si", 0.9972, 0.5012, 0.6193], ["Si", 0.1682, 0.833, 0.618], ["Si", 0.997, 0.9982, 0.6187], ["Si", 0.1607, 0.3277, 0.6195], ["Si", 0.3298, 0.6633, 0.6191], ["Si", 0.3291, 0.1603, 0.6201], ["Si", 0.5003, 0.4979, 0.6179], ["Si", 0.6638, 0.8325, 0.6176], ["Si", 0.497, 0.9948, 0.6181], ["Si", 0.6641, 0.3307, 0.6203], ["Si", 0.8339, 0.6681, 0.6192], ["Si", 0.8297, 0.163, 0.6191], ["C", 0.1648, 0.6652, 0.6044], ["C", 0.3333, 0.9979, 0.6042], ["C", 0.1639, 0.1639, 0.6052], ["C", 0.3296, 0.496, 0.6057], ["C", 0.4969, 0.829, 0.6041], ["C", 0.4967, 0.3284, 0.6053], ["C", 0.6675, 0.6674, 0.6045], ["C", 0.8322, 0.999, 0.6041], ["C", 0.6643, 0.1637, 0.6054], ["C", 0.8303, 0.4996, 0.6054], ["C", 0.0009, 0.8338, 0.605], ["C", 0.996, 0.3324, 0.6055], ["Si", 0.1664, 0.6665, 0.5619], ["Si", 0.3336, 0.9998, 0.5619], ["Si", 0.1662, 0.1661, 0.5623], ["Si", 0.3321, 0.499, 0.5624], ["Si", 0.4992, 0.8322, 0.5617], ["Si", 0.4992, 0.3317, 0.5625], ["Si", 0.6673, 0.667, 0.5619], ["Si", 0.8335, 0.0001, 0.5617], ["Si", 0.6662, 0.1661, 0.5623], ["Si", 0.8326, 0.5, 0.5624], ["Si", 0.0003, 0.8336, 0.562], ["Si", 0.9989, 0.3331, 0.5624], ["C", 0.1667, 0.5, 0.5478], ["C", 0.3333, 0.8333, 0.5478], ["C", 0.1667, 1.0, 0.5478], ["C", 0.3333, 0.3333, 0.5478], ["C", 0.5, 0.6667, 0.5478], ["C", 0.5, 0.1667, 0.5478], ["C", 0.6667, 0.5, 0.5478], ["C", 0.8333, 0.8333, 0.5478], ["C", 0.6667, 1.0, 0.5478], ["C", 0.8333, 0.3333, 0.5478], ["C", 0.0, 0.6667, 0.5478], ["C", 0.0, 0.1667, 0.5478], ["Si", 0.1667, 0.5, 0.505], ["Si", 0.3333, 0.8333, 0.505], ["Si", 0.1667, 1.0, 0.505], ["Si", 0.3333, 0.3333, 0.505], ["Si", 0.5, 0.6667, 0.505], ["Si", 0.5, 0.1667, 0.505], ["Si", 0.6667, 0.5, 0.505], ["Si", 0.8333, 0.8333, 0.505], ["Si", 0.6667, 1.0, 0.505], ["Si", 0.8333, 0.3333, 0.505], ["Si", 0.0, 0.6667, 0.505], ["Si", 0.0, 0.1667, 0.505], ["C", 0.1667, 0.6667, 0.4908], ["C", 0.3333, 0.0, 0.4908], ["C", 0.1667, 0.1667, 0.4908], ["C", 0.3333, 0.5, 0.4908], ["C", 0.5, 0.8333, 0.4908], ["C", 0.5, 0.3333, 0.4908], ["C", 0.6667, 0.6667, 0.4908], ["C", 0.8333, 0.0, 0.4908], ["C", 0.6667, 0.1667, 0.4908], ["C", 0.8333, 0.5, 0.4908], ["C", 0.0, 0.8333, 0.4908], ["C", 0.0, 0.3333, 0.4908], ["Si", 0.1667, 0.6667, 0.4482], ["Si", 0.3333, 0.0, 0.4482], ["Si", 0.1667, 0.1667, 0.4482], ["Si", 0.3333, 0.5, 0.4482], ["Si", 0.5, 0.8333, 0.4482], ["Si", 0.5, 0.3333, 0.4482], ["Si", 0.6667, 0.6667, 0.4482], ["Si", 0.8333, 0.0, 0.4482], ["Si", 0.6667, 0.1667, 0.4482], ["Si", 0.8333, 0.5, 0.4482], ["Si", 0.0, 0.8333, 0.4482], ["Si", 0.0, 0.3333, 0.4482], ["C", 1.0, 0.5, 0.4341], ["C", 0.1667, 0.8333, 0.4341], ["C", 0.0, 0.0, 0.4341], ["C", 0.1667, 0.3333, 0.4341], ["C", 0.3333, 0.6667, 0.4341], ["C", 0.3333, 0.1667, 0.4341], ["C", 0.5, 0.5, 0.4341], ["C", 0.6667, 0.8333, 0.4341], ["C", 0.5, 1.0, 0.4341], ["C", 0.6667, 0.3333, 0.4341], ["C", 0.8333, 0.6667, 0.4341], ["C", 0.8333, 0.1667, 0.4341], ["Si", 1.0, 0.5, 0.3913], ["Si", 0.1667, 0.8333, 0.3913], ["Si", 0.0, 0.0, 0.3913], ["Si", 0.1667, 0.3333, 0.3913], ["Si", 0.3333, 0.6667, 0.3913], ["Si", 0.3333, 0.1667, 0.3913], ["Si", 0.5, 0.5, 0.3913], ["Si", 0.6667, 0.8333, 0.3913], ["Si", 0.5, 1.0, 0.3913], ["Si", 0.6667, 0.3333, 0.3913], ["Si", 0.8333, 0.6667, 0.3913], ["Si", 0.8333, 0.1667, 0.3913], ["C", 0.1667, 0.6667, 0.3771], ["C", 0.3333, 0.0, 0.3771], ["C", 0.1667, 0.1667, 0.3771], ["C", 0.3333, 0.5, 0.3771], ["C", 0.5, 0.8333, 0.3771], ["C", 0.5, 0.3333, 0.3771], ["C", 0.6667, 0.6667, 0.3771], ["C", 0.8333, 0.0, 0.3771], ["C", 0.6667, 0.1667, 0.3771], ["C", 0.8333, 0.5, 0.3771], ["C", 0.0, 0.8333, 0.3771], ["C", 0.0, 0.3333, 0.3771], ["H", 0.1667, 0.6667, 0.3529], ["H", 0.3333, 0.0, 0.3529], ["H", 0.1667, 0.1667, 0.3529], ["H", 0.3333, 0.5, 0.3529], ["H", 0.5, 0.8333, 0.3529], ["H", 0.5, 0.3333, 0.3529], ["H", 0.6667, 0.6667, 0.3529], ["H", 0.8333, 0.0, 0.3529], ["H", 0.6667, 0.1667, 0.3529], ["H", 0.8333, 0.5, 0.3529], ["H", 0.0, 0.8333, 0.3529], ["H", 0.0, 0.3333, 0.3529], ["Si", 0.0049, 0.504, 0.9992], ["Si", 0.1677, 0.8348, 0.0011], ["Si", 0.0043, 0.0042, 0.9999], ["Si", 0.166, 0.3337, 0.0001], ["Si", 0.3339, 0.671, 0.0002], ["Si", 0.335, 0.1678, 0.9997], ["Si", 0.5049, 0.5045, 0.9991], ["Si", 0.6658, 0.834, 0.9995], ["Si", 0.5014, 0.0004, 0.0003], ["Si", 0.6658, 0.3336, 0.9994], ["Si", 0.835, 0.6671, 0.0], ["Si", 0.8339, 0.1647, 0.9997], ["C", 0.1682, 0.6688, 0.0148], ["C", 0.3353, 0.0012, 0.0142], ["C", 0.1698, 0.1697, 0.0143], ["C", 0.3352, 0.5027, 0.0127], ["C", 0.5007, 0.8347, 0.0145], ["C", 0.5006, 0.3358, 0.0136], ["C", 0.6694, 0.6696, 0.0139], ["C", 0.8344, 0.9992, 0.0138], ["C", 0.6677, 0.1674, 0.0133], ["C", 0.8351, 0.4996, 0.0134], ["C", 0.0011, 0.8352, 0.0138], ["C", 0.9993, 0.3342, 0.0136], ["Si", 0.1669, 0.6669, 0.0571], ["Si", 0.3338, 0.0, 0.0569], ["Si", 0.1674, 0.1674, 0.0568], ["Si", 0.3338, 0.5003, 0.0563], ["Si", 0.4999, 0.8335, 0.0569], ["Si", 0.4998, 0.3339, 0.0565], ["Si", 0.6673, 0.6674, 0.0566], ["Si", 0.8334, 0.9993, 0.0566], ["Si", 0.6669, 0.1668, 0.0565], ["Si", 0.8336, 0.4994, 0.0564], ["Si", 0.9998, 0.8336, 0.0567], ["Si", 0.9993, 0.3334, 0.0565], ["C", 0.1667, 0.5, 0.0709], ["C", 0.3333, 0.8333, 0.0709], ["C", 0.1667, 1.0, 0.0709], ["C", 0.3333, 0.3333, 0.0709], ["C", 0.5, 0.6667, 0.0709], ["C", 0.5, 0.1667, 0.0709], ["C", 0.6667, 0.5, 0.0709], ["C", 0.8333, 0.8333, 0.0709], ["C", 0.6667, 1.0, 0.0709], ["C", 0.8333, 0.3333, 0.0709], ["C", 0.0, 0.6667, 0.0709], ["C", 0.0, 0.1667, 0.0709], ["Si", 0.1667, 0.5, 0.1137], ["Si", 0.3333, 0.8333, 0.1137], ["Si", 0.1667, 1.0, 0.1137], ["Si", 0.3333, 0.3333, 0.1137], ["Si", 0.5, 0.6667, 0.1137], ["Si", 0.5, 0.1667, 0.1137], ["Si", 0.6667, 0.5, 0.1137], ["Si", 0.8333, 0.8333, 0.1137], ["Si", 0.6667, 1.0, 0.1137], ["Si", 0.8333, 0.3333, 0.1137], ["Si", 0.0, 0.6667, 0.1137], ["Si", 0.0, 0.1667, 0.1137], ["C", 0.1667, 0.6667, 0.1279], ["C", 0.3333, 0.0, 0.1279], ["C", 0.1667, 0.1667, 0.1279], ["C", 0.3333, 0.5, 0.1279], ["C", 0.5, 0.8333, 0.1279], ["C", 0.5, 0.3333, 0.1279], ["C", 0.6667, 0.6667, 0.1279], ["C", 0.8333, 0.0, 0.1279], ["C", 0.6667, 0.1667, 0.1279], ["C", 0.8333, 0.5, 0.1279], ["C", 0.0, 0.8333, 0.1279], ["C", 0.0, 0.3333, 0.1279], ["Si", 0.1667, 0.6667, 0.1706], ["Si", 0.3333, 0.0, 0.1706], ["Si", 0.1667, 0.1667, 0.1706], ["Si", 0.3333, 0.5, 0.1706], ["Si", 0.5, 0.8333, 0.1706], ["Si", 0.5, 0.3333, 0.1706], ["Si", 0.6667, 0.6667, 0.1706], ["Si", 0.8333, 0.0, 0.1706], ["Si", 0.6667, 0.1667, 0.1706], ["Si", 0.8333, 0.5, 0.1706], ["Si", 0.0, 0.8333, 0.1706], ["Si", 0.0, 0.3333, 0.1706], ["C", 1.0, 0.5, 0.1846], ["C", 0.1667, 0.8333, 0.1846], ["C", 0.0, 0.0, 0.1846], ["C", 0.1667, 0.3333, 0.1846], ["C", 0.3333, 0.6667, 0.1846], ["C", 0.3333, 0.1667, 0.1846], ["C", 0.5, 0.5, 0.1846], ["C", 0.6667, 0.8333, 0.1846], ["C", 0.5, 1.0, 0.1846], ["C", 0.6667, 0.3333, 0.1846], ["C", 0.8333, 0.6667, 0.1846], ["C", 0.8333, 0.1667, 0.1846], ["Si", 1.0, 0.5, 0.2274], ["Si", 0.1667, 0.8333, 0.2274], ["Si", 0.0, 0.0, 0.2274], ["Si", 0.1667, 0.3333, 0.2274], ["Si", 0.3333, 0.6667, 0.2274], ["Si", 0.3333, 0.1667, 0.2274], ["Si", 0.5, 0.5, 0.2274], ["Si", 0.6667, 0.8333, 0.2274], ["Si", 0.5, 1.0, 0.2274], ["Si", 0.6667, 0.3333, 0.2274], ["Si", 0.8333, 0.6667, 0.2274], ["Si", 0.8333, 0.1667, 0.2274], ["C", 0.1667, 0.6667, 0.2416], ["C", 0.3333, 0.0, 0.2416], ["C", 0.1667, 0.1667, 0.2416], ["C", 0.3333, 0.5, 0.2416], ["C", 0.5, 0.8333, 0.2416], ["C", 0.5, 0.3333, 0.2416], ["C", 0.6667, 0.6667, 0.2416], ["C", 0.8333, 0.0, 0.2416], ["C", 0.6667, 0.1667, 0.2416], ["C", 0.8333, 0.5, 0.2416], ["C", 0.0, 0.8333, 0.2416], ["C", 0.0, 0.3333, 0.2416], ["H", 0.1667, 0.6667, 0.2658], ["H", 0.3333, 0.0, 0.2658], ["H", 0.1667, 0.1667, 0.2658], ["H", 0.3333, 0.5, 0.2658], ["H", 0.5, 0.8333, 0.2658], ["H", 0.5, 0.3333, 0.2658], ["H", 0.6667, 0.6667, 0.2658], ["H", 0.8333, 0.0, 0.2658], ["H", 0.6667, 0.1667, 0.2658], ["H", 0.8333, 0.5, 0.2658], ["H", 0.0, 0.8333, 0.2658], ["H", 0.0, 0.3333, 0.2658], ["O", 0.8216, 0.9835, 0.7011], ["O", 0.2011, 0.9592, 0.8624], ["O", 0.5238, 0.3546, 0.707], ["O", 0.3323, 0.6804, 0.9623], ["Al", 0.8433, 0.3478, 0.915], ["O", 0.6695, 0.3276, 0.6563], ["O", 0.1548, 0.1609, 0.9168], ["O", 0.6594, 0.6579, 0.8142], ["O", 0.1712, 0.1343, 0.7035], ["O", 0.0408, 0.0751, 0.8457], ["O", 0.5226, 0.3418, 0.9167], ["Al", 0.6565, 0.6593, 0.8545], ["Al", 0.9699, 0.3699, 0.8463], ["O", 0.3352, 0.5201, 0.92], ["Al", 0.3354, 0.2989, 0.716], ["O", 0.2806, 0.3823, 0.8121], ["Al", 0.6686, 0.5016, 0.9367], ["Al", 0.9821, 0.6377, 0.682], ["O", 0.483, 0.9636, 0.8112], ["Al", 0.506, 0.6645, 0.9371], ["O", 0.9426, 0.1187, 0.7554], ["Al", 0.1744, 0.7989, 0.7309], ["Zn", 0.6678, 0.0209, 0.7969], ["O", 0.3694, 0.3228, 0.8594], ["Al", 0.0052, 0.1659, 0.9369], ["O", 0.8333, 0.3212, 0.7621], ["O", 0.8403, 0.5139, 0.9208], ["O", 0.3128, 0.9495, 0.706], ["O", 0.6684, 0.6705, 0.9157], ["O", 0.5021, 0.8332, 0.9172], ["O", 0.7871, 0.95, 0.8104], ["O", 0.5165, 0.5072, 0.6535], ["O", 0.0073, 0.844, 0.9193], ["O", 0.8517, 0.3782, 0.8748], ["O", 0.0257, 0.0246, 0.9632], ["O", 0.1699, 0.7076, 0.916], ["O", 0.2172, 0.8313, 0.8112], ["Al", 0.0883, 0.8277, 0.7877], ["Al", 0.4971, 0.8195, 0.8762], ["Zn", 0.3382, 0.3381, 0.9062], ["O", 0.2979, 0.1182, 0.8132], ["Al", 0.4964, 0.9933, 0.732], ["O", 0.8527, 0.693, 0.6568], ["O", 0.8111, 0.8151, 0.7569], ["Al", 0.349, 0.8044, 0.7935], ["O", 0.9996, 0.7073, 0.865], ["O", 0.3192, 0.635, 0.8067], ["O", 0.1134, 0.4362, 0.7643], ["O", 0.1343, 0.3089, 0.6563], ["Al", 0.9884, 0.1616, 0.6791], ["Al", 0.8388, 0.8386, 0.9101], ["O", 0.1493, 0.3328, 0.9632], ["O", 0.6371, 0.138, 0.7049], ["O", 0.8384, 0.6559, 0.9631], ["O", 0.8305, 0.1439, 0.9627], ["Zn", 0.6538, 0.2749, 0.7766], ["Al", 0.4974, 0.18, 0.936], ["Al", 0.1935, 0.9942, 0.682], ["Al", 0.68, 0.0032, 0.9378], ["Al", 0.861, 0.5329, 0.8563], ["Al", 0.3561, 0.9914, 0.8373], ["Al", 0.3311, 0.8177, 0.6783], ["O", 0.4935, 0.9721, 0.6553], ["O", 0.9833, 0.9929, 0.6575], ["O", 0.1672, 0.8327, 0.9635], ["Al", 0.0172, 0.8861, 0.8508], ["O", 0.3361, 0.1543, 0.9627], ["O", 0.1742, 0.967, 0.7604], ["O", 0.5144, 0.1596, 0.853], ["O", 0.4833, 0.123, 0.7577], ["O", 0.6447, 0.8327, 0.9623], ["Al", 0.2238, 0.2117, 0.8344], ["O", 0.9604, 0.827, 0.8118], ["O", 0.1626, 0.6682, 0.702], ["O", 0.3086, 0.1323, 0.656], ["O", 0.3502, 0.8374, 0.8646], ["O", 0.8238, 0.1419, 0.6569], ["Al", 0.5285, 0.3266, 0.8448], ["Al", 0.6537, 0.0037, 0.6788], ["Al", 0.3377, 0.1306, 0.774], ["O", 0.8278, 0.8284, 0.8666], ["O", 0.1775, 0.8373, 0.656], ["O", 0.0238, 0.6874, 0.7603], ["Al", 0.8448, 0.0228, 0.8468], ["O", 0.032, 0.5276, 0.9619], ["Al", 0.7897, 0.9607, 0.7412], ["O", 0.6801, 0.5029, 0.858], ["O", 0.4838, 0.6535, 0.8601], ["O", 0.0135, 0.2983, 0.7067], ["O", 0.8381, 0.0027, 0.9184], ["Al", 0.1816, 0.8009, 0.8813], ["O", 0.5028, 0.9963, 0.9621], ["O", 0.6737, 0.8472, 0.655], ["O", 0.3661, 0.476, 0.7052], ["O", 0.0272, 0.8115, 0.7047], ["O", 0.6484, 0.3292, 0.9625], ["O", 0.6741, 0.1667, 0.9172], ["Zn", 0.1607, 0.4831, 0.6832], ["Zn", 0.8409, 0.6758, 0.7297], ["Al", 0.2782, 0.4876, 0.7806], ["O", 0.6371, 0.9672, 0.7537], ["Al", 0.6725, 0.3224, 0.6952], ["O", 0.854, 0.1894, 0.8385], ["Al", 0.7986, 0.8074, 0.7963], ["O", 0.9256, 0.4827, 0.8233], ["O", 0.4939, 0.8519, 0.7035], ["Al", 0.999, 0.676, 0.9389], ["Zn", 0.6735, 0.1458, 0.8687], ["O", 0.8267, 0.5059, 0.7058], ["O", 0.0023, 0.333, 0.9201], ["Zn", 0.4622, 0.6828, 0.7265], ["O", 0.3205, 0.6676, 0.6562], ["Al", 0.5432, 0.5197, 0.6906], ["Al", 0.8078, 0.8271, 0.6764], ["Zn", 0.9801, 0.5064, 0.7811], ["Al", 0.1723, 0.0205, 0.9364], ["O", 0.3352, 0.0036, 0.921], ["Al", 0.3145, 0.5308, 0.8397], ["O", 0.6682, 0.9588, 0.8656], ["O", 0.3046, 0.258, 0.7551], ["Zn", 0.536, 0.4967, 0.7873], ["O", 0.3336, 0.8196, 0.7538], ["O", 0.4471, 0.5719, 0.762], ["O", 0.0017, 0.5172, 0.6562], ["O", 0.1479, 0.4475, 0.8563], ["Al", 0.1663, 0.4817, 0.9386], ["O", 0.5673, 0.3519, 0.8037], ["Al", 0.9674, 0.2915, 0.7448], ["O", 0.6847, 0.6873, 0.7035], ["Al", 0.3345, 0.844, 0.9388], ["Zn", 0.096, 0.0873, 0.7451], ["O", 0.5283, 0.5278, 0.9621]]}, "definitions": "The barrier for holes is the channel's valence edge less the insulator's, and that for electrons is the insulator's conduction edge less the channel's. By our own rule, the glass's valence edge passes over one filled level for every 20 anions, which in oxides usually puts it 0.2 to 0.7 eV under the highest, and with nitrogen can put it further. Its conduction edge passes over up to as many empty levels that are spread over fewer than ten atoms.", "run_times": ["r²SCAN and HSE06 on the channel's crystal (8 atoms): 8 s on 16 vCPUs (Intel Xeon).", "melt, quench and vibrations of the glass with PET-MAD, 6 runs (132 atoms): 2,350 to 3,470 s each on 4 vCPUs (AMD EPYC).", "r²SCAN relaxation of the glass in the DFT code, 6 runs (132 atoms): 108 to 522 s each on 16 vCPUs (AMD EPYC, Intel Xeon).", "levels of the glass in the DFT code, once with HSE06 and twice with dielectric-dependent PBE0, 6 runs (132 atoms): 245 to 534 s each on 16 vCPUs (AMD EPYC, Intel Xeon).", "melt and quench of the insulator on the channel with PET-MAD, 10 runs (300 atoms): 749 to 1,697 s each on 16 vCPUs (AMD EPYC, Intel Xeon).", "r²SCAN relaxation of the stack in the DFT code, 10 runs (396 atoms): 155 to 373 s each on 16 vCPUs (AMD EPYC, Intel Xeon)."]}